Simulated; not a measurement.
{"formula": "Sc4Rh2PdIn", "space_group": "R-3m", "property": "plasma frequency and Fermi velocity", "method": {"name": "r²SCAN", "program": "The DFT code and BoltzTraP2 26.3.1", "known_error": "In our tests on 28 metals, its plasma frequencies missed the measured ones by 13% in the median and were mostly too high, most of all in the magnets Fe and FeSn, at 1.7 and 2.6 times the measured."}, "notes": ["BoltzTraP2 interpolated the bands from 1030 irreducible k-points. The sums over the Fermi surface are at 300 K, without spin–orbit coupling. The plasma frequency is Drude's, unscreened. All electrons are taken to have one mean free path λ, which isn't calculated. Correlations that make electrons heavier are left out."], "structure": {"cell": {"a": 4.687, "c": 23.091}, "sites": [["Sc", "6c", 0, 0, 0.1189], ["Sc", "6c", 0, 0, 0.3706], ["Rh", "6c", 0, 0, 0.2497], ["Pd", "3a", 0, 0, 0], ["In", "3b", 0, 0, 0.5]], "relaxed_in": "r²SCAN", "starting_structure": "a calculated one from the Alexandria database"}, "values": {"plasma_frequency_eV": 4.72, "rms_fermi_velocity_1e5_m_per_s": 5.38, "resistivity_times_mean_free_path_1e-16_ohm_m2": 12.5, "lowest_plasma_frequency_eV": 4.39, "highest_plasma_frequency_eV": 4.88, "resistivity_times_mean_free_path_along_best_axis_1e-16_ohm_m2": 11.7, "resistivity_times_mean_free_path_along_worst_axis_1e-16_ohm_m2": 14.6}, "ground_state": {"method": "r²SCAN", "program": "dft", "energy_above_hull_meV_per_atom": 88, "magnetic_order": "none"}, "notes_on_the_results": {"notes": ["The plasma frequency is 4.88 eV in the ab plane and 4.39 along c, with a root mean square of 4.72. On their own k-mesh, these sums have 0.54 states per eV and atom at the Fermi level.", "The resistivity times λ is 11.7 × 10⁻¹⁶ Ω m² in the ab plane and 14.6 along c, with a harmonic mean of 12.5."]}, "run_times": {"this_property": ["r²SCAN single point with band energies, 2 runs (8 atoms, 338 k-points): 24 s (bands at 144 k-points) and 29 s (bands at 58 k-points) on 4 vCPUs (Intel Xeon).", "r²SCAN single point with band energies, 5 runs (8 atoms, 338 k-points): from 8 s (bands at 396 k-points) to 15 s (bands at 320 k-points) on 16 vCPUs, summing to 57 s.", "BoltzTraP2, band interpolation and Boltzmann transport, 4 runs (8 atoms, 5 bands): from 6 s (58 irreducible k-points) to 12 s (1,030 irreducible k-points) on 4 vCPUs (AMD EPYC), summing to 33 s.", "Together these used 21 vCPU-minutes."]}}